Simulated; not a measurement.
{"formula": "Pt3Sb", "space_group": "I4/mmm", "property": "Seebeck coefficient against doping and temperature", "of": {"carriers": "holes"}, "method": {"name": "Boltzmann equation at a constant relaxation time, on r²SCAN's bands with spin–orbit coupling", "program": "The DFT code and BoltzTraP2 26.3.1", "known_error": "In our tests on six undoped semimetals at 300 K, it had the wrong sign in four, and missed the measured coefficients by 9 to 177 μV/K. In later tests with the DFT code on ScAs and WSi₂, whose bands overlap by over 1 eV, it had the right signs, and missed their small coefficients by up to 7 μV/K. Our only test on a doped crystal whose bands overlap by over 0.1 eV in r²SCAN was Cu₃SbSe₄, which is really a semiconductor, and there it missed measured coefficients by up to 340 μV/K. Our checks add no k-points between the lines that a note describes, so a value can occasionally be off by several times what they show, above all where many bands cross near an edge, as in a supercell."}, "notes": ["Each mass is that of one parabolic band with as many holes and the same conductivity or Seebeck coefficient. Those are of the holes alone, and count the undoped crystal's own among them.", "The values without an axis are for grains of all orientations side by side.", "While one sign of carrier conducts, the coefficient depends on how the relaxation time changes with energy, and not on its length. The second set of values has scattering in proportion to the density of states, which in doped crystals missed measurements by more, nearly always falling short, and sometimes had the wrong sign. Among undoped semimetals it had the measured sign in CoSi, NbP, NbAs, TaAs and ScAs, but on r²SCAN's bands not in Fe₂VAl.", "Doping only moves the Fermi level in the static crystal's bands, which is crude at 10²¹ per cm³. Phonon drag and polarons are left out, and whether the crystal can be so doped or so heated isn't calculated."], "caution": "Some of these results are doubtful; see the notes after them.", "structure": {"cell": {"a": 3.951, "c": 17.229}, "sites": [["Pt", "4c", 0, 0.5, 0], ["Pt", "4d", 0, 0.5, 0.25], ["Pt", "4e", 0, 0, 0.1135], ["Sb", "4e", 0, 0, 0.3641]], "relaxed_in": "r²SCAN", "starting_structure": "a calculated one from the Materials Project"}, "values": {"net_doping_per_cm3": [1e+18, 1e+19, 1e+20, 1e+21], "seebeck_coefficient_microvolt_per_K": {"300 K": [-7, -7, -7, -6], "600 K": [-8, -8, -8, 0], "900 K": [-6, -6, -5, 6]}, "seebeck_coefficient_with_scattering_by_density_of_states_microvolt_per_K": {"300 K": [-30, -30, -31, -18], "600 K": [-43, -43, -44, -46], "900 K": [-47, -47, -48, -56]}, "seebeck_coefficient_by_axis_microvolt_per_K": {"a": {"300 K": [-11, -11, -12, -7], "600 K": [-13, -13, -13, -2], "900 K": [-10, -10, -9, 3]}, "c": {"300 K": [34, 34, 33, 2], "600 K": [39, 39, 37, 15], "900 K": [32, 32, 32, 27]}}, "conductivity_over_relaxation_time_1e18_per_ohm_m_s": {"300 K": [57, 57, 56, 52], "600 K": [57, 57, 57, 55], "900 K": [59, 59, 59, 58]}, "conductivity_over_relaxation_time_by_axis_1e18_per_ohm_m_s": {"a": {"300 K": [76, 76, 75, 66], "600 K": [77, 77, 77, 72], "900 K": [80, 80, 80, 78]}, "c": {"300 K": [18, 18, 19, 23], "600 K": [17, 17, 17, 20], "900 K": [16, 16, 17, 19]}}, "undoped_seebeck_coefficient_microvolt_per_K": {"300 K": -7, "600 K": -8, "900 K": -7}, "undoped_seebeck_coefficient_with_scattering_by_density_of_states_microvolt_per_K": {"300 K": -30, "600 K": -43, "900 K": -47}, "undoped_seebeck_coefficient_by_axis_microvolt_per_K": {"a": {"300 K": -11, "600 K": -13, "900 K": -10}, "c": {"300 K": 34, "600 K": 39, "900 K": 32}}, "undoped_conductivity_over_relaxation_time_1e18_per_ohm_m_s": {"300 K": 57, "600 K": 57, "900 K": 59}, "undoped_conductivity_over_relaxation_time_by_axis_1e18_per_ohm_m_s": {"a": {"300 K": 76, "600 K": 77, "900 K": 80}, "c": {"300 K": 18, "600 K": 17, "900 K": 16}}, "undoped_carriers_of_each_sign_per_cm3": {"300 K": 9.5e+20, "600 K": 9.9e+20, "900 K": 1.1e+21}, "fermi_level_below_the_valence_band_top_eV": {"300 K": [0.54, 0.54, 0.55, 0.62], "600 K": [0.53, 0.53, 0.54, 0.61], "900 K": [0.51, 0.52, 0.52, 0.59]}, "conductivity_mass_in_electron_masses": {"300 K": [0.8, 0.81, 0.82, 1.0], "600 K": [0.86, 0.86, 0.88, 1.1], "900 K": [0.97, 0.98, 1.0, 1.2]}, "seebeck_mass_in_electron_masses": {"300 K": [0.56, 0.56, 0.56, 0.67], "600 K": [0.67, 0.67, 0.68, 0.9], "900 K": [0.83, 0.83, 0.84, 1.1]}, "highest_power_factor_over_relaxation_time_1e10_W_per_m_K2_s": {"600 K": null, "900 K": 0.18}, "doping_at_that_power_factor_per_cm3": {"600 K": null, "900 K": 1e+21}, "seebeck_coefficient_at_that_power_factor_microvolt_per_K": {"600 K": null, "900 K": 6}, "overlap_of_these_bands_eV": 0.75}, "ground_state": {"method": "r²SCAN", "program": "dft", "energy_above_hull_meV_per_atom": 79, "magnetic_order": "none"}, "notes_on_the_results": {"notes": ["The undoped crystal's own electrons and holes change the coefficient by 10 μV/K or more up to 10²¹ per cm³ at 300 K, up to 10²¹ at 600 K and up to 10²¹ at 900 K, and the second set's often at heavier doping and lower temperature too. Those values, of which some even have their sign reversed, hang on the overlap, and on giving electrons and holes the same relaxation time. HSE06 gives these bands no gap.", "The bands have an overlap of 0.75 eV, against an overlap of 0.77 eV without spin–orbit coupling. A narrow gap or an overlap can change much with the method, and these results with it.", "Within 0.3 eV of their top, the valence bands have maxima at a point near k = (0.01, 0.01, 0) (one valley) and at Γ (one valley, 0.23 eV lower). Here k is in the reciprocal axes of the conventional cell. Valleys with a barrier of under 15 meV between them count as one. Where two bands cross, the interpolation can make the crossing look like a valley.", "The sums count the calculated bands' states within 1.2 eV of the band edges, with BoltzTraP2's limit on the Fermi function's argument (fd._FD_XMAX) set to 60. For the second set, our script finds the mean squared velocity at each energy in bins of 0.005 meV, on up to eight randomly shifted k-meshes.", "BoltzTraP2 interpolated the bands from 1,292 k-points that symmetry leaves distinct, and misses further points in and around the overlap by about 1 meV. The crystal's lattice planes lie up to 8.6 Å apart, so each k-point near a band edge was put on a line of 16 across the zone, at right angles to those planes. As a check, the sums were repeated with lines of half as many, and with a Fourier series that is smoother from one line to the next, and on a coarser mesh of the interpolated bands, each time with other random shifts. That changes the given tables of Seebeck coefficients and conductivities by 1% or less, with a coefficient's size taken as at least 86 μV/K and at most 500. Any that it changes by over 5%, or doesn't give, is null, as is an axis's coefficient wherever its conductivity is. So is any mass or power factor that rests on one, or itself changes by over 10%, or whose best doping isn't settled.", "If the real crystal has a gap, even HSE06 may leave it too narrow or closed, since the structure was relaxed without one, which can move the bonds that set it.", "The undoped values hang on the overlap, and the coefficient above all on the assumption that electrons and holes have the same relaxation time.", "The highest power factor is sought among the dopings of 10¹⁷ to 10²¹ per cm³ that give the coefficient the carriers' own sign, and leave the Fermi level within 0.5 eV of the overlap. At 900 K it is still rising at one of those limits. At 300 K there is no such doping. At 900 K its coefficient is under 100 μV/K in size, so the carriers' own conduction of heat would leave a poor thermoelectric.", "The remaining notes are on the crystal's structure and ground state.", "Learned potentials relaxed some other structures of this formula and put them higher, and DFT didn't calculate them, so one may still be lower.", "Spin–orbit coupling takes the ground state's density of states at the Fermi level from 0.13 to 0.18 per eV per atom."]}, "run_times": {"this_property": ["r²SCAN+SOC single point with band energies, 4 runs (8 atoms, 512 k-points): from 21 s (bands at 41 k-points) to 51 s (bands at 238 k-points) on 16 vCPUs (AMD EPYC), summing to 2.3 min.", "r²SCAN+SOC single point with band energies, 4 runs (8 atoms, 512 k-points): from 1.9 min to 3.8 min (both of those: bands at 189 k-points) on 4 vCPUs (Intel Xeon), summing to 12 min.", "BoltzTraP2, band interpolation and Boltzmann transport, 4 runs (8 atoms, 12 bands): from 49 s to 2.5 min (both of those: 1,292 irreducible k-points) on 4 vCPUs (AMD EPYC), summing to 6.5 min.", "BoltzTraP2, band interpolation and search for valleys (8 atoms, 12 bands, 543 irreducible k-points): 21 s on 4 vCPUs (AMD EPYC).", "Together these used 1.9 vCPU-hours."]}}